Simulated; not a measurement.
{"formula": "Sc4FeRu3", "space_group": "I4/mmm", "property": "Bader charges", "method": {"name": "r²SCAN, with Bader's analysis of the density", "program": "our DFT code", "known_error": "In our tests on over 100 crystals, our DFT code's and VASP's mean charges of an element differed by 0.01 e in the median, and by about 0.3 e at most, in perchlorates, where our DFT code's match a calculation with all the electrons."}, "notes": ["Sites are numbered by element in the order of the structure's list, and are given only where an element's atoms differ by 0.05 e or more.", "A Bader charge is not an oxidation state: in a salt it's usually smaller, and in an alloy it also counts how the atoms share the space.", "Our own script averages the atoms' charges, and gives any maximum of the density on a bond between two like atoms of a non-metal or metalloid to those atoms.", "Electrons between the atoms, as in an electride, count as an atom's unless the density has a maximum there.", "The remaining notes are on the crystal's structure and ground state.", "r²SCAN puts the magnetic metals Cr, Fe and Co too low in energy beside many of their compounds, so one that has been made can seem unstable, most of all where that element is among its competing phases.", "r²SCAN can give a metal moments that are too large, or that the real one lacks, and can choose the wrong order."], "caution": "The crystal's structure or ground state is in some doubt; see the notes after the results.", "structure": {"cell": {"a": 4.537, "c": 12.851}, "sites": [["Sc", "8g", 0, 0.5, 0.1284], ["Fe", "2a", 0, 0, 0], ["Ru", "2b", 0, 0, 0.5], ["Ru", "4e", 0, 0, 0.2473]], "relaxed_in": "r²SCAN", "starting_structure": "a calculated one from the Alexandria database"}, "values": {"mean_charges_e": {"Sc": 1.47, "Fe": -0.84, "Ru": -1.68}, "charges_of_unlike_sites_e": {"Ru1": -1.79, "Ru2": -1.62}, "mean_basin_volumes_Å3": {"Sc": 10.3, "Fe": 19.3, "Ru": 23.9}}, "ground_state": {"method": "r²SCAN", "program": "our DFT code", "energy_above_hull_meV_per_atom": 61, "magnetic_order": "antiferromagnetic"}, "notes_on_the_results": {"notes": ["The remaining notes are on the crystal's structure and ground state.", "In its magnetic order, a distortion strains the crystal by up to 0.8% and shifts atoms by up to 0.02 Å, which is averaged out in the structure that is given."]}, "run_times": {"this_property": ["Our DFT code, r²SCAN single point with Bader charges (16 atoms, 392 k-points, spin-polarised): 84 s on 16 vCPUs (AMD EPYC)."]}}